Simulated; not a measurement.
{"formula": "TiSi", "space_group": "Pnma", "property": "band gap", "method": {"name": "HSE06, without phonons or spin–orbit coupling", "program": "dft", "known_error": "In our tests HSE06 closed several narrow gaps, of up to 0.3 eV, and an optical one of 0.75 eV. A zero can also be false where the real crystal has a lower symmetry."}, "values": {"band_gap_eV": 0.0}, "measured": ["Measured: band gap 0 eV (metallic, no gap)."], "structure": {"cell": {"a": 6.513, "b": 3.628, "c": 4.99}, "sites": [["Ti", "4c", 0.1759, 0.25, 0.1282], ["Si", "4c", 0.044, 0.25, 0.6449]], "relaxed_in": "r²SCAN", "starting_structure": "a calculated one from the Materials Project"}, "ground_state": {"method": "r²SCAN", "program": "dft", "energy_above_hull_meV_per_atom": 0, "band_gap_eV": 0.0, "magnetic_order": "none"}, "notes_on_the_results": {"notes": ["The valence and conduction bands overlap, by at least 0.51 eV."]}, "run_times": {"this_property": ["HSE06 single point with band energies (8 atoms, 128 k-points, bands at 9 k-points): 69 s on 16 vCPUs (AMD EPYC)."]}}